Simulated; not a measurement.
{"formula": "KAuNpTe3", "space_group": "Cmcm", "property": "magnetic ordering temperature, exchange couplings and magnons", "method": {"name": "r²SCAN linear response, with a classical Monte Carlo", "program": "The DFT code and UppASD 6.0.2", "known_error": "Our tests had too few crystals with such spins to give its error."}, "notes": ["These values belong to the calculated collinear order, which may well not be the real one, and another order would have others.", "The spins are turned slightly, with all the electrons free to relax, and the energy is mapped on E = −Σ J e·e over pairs of unit vectors, so a positive J favours parallel spins.", "The response is on a k-mesh of 40 points, with 252 empty bands and a smearing of 0.05 eV.", "The Curie–Weiss temperature is much rougher than an ordering temperature, and can have the wrong sign where couplings compete.", "With the same couplings, quantum spins S would have mean-field and Curie–Weiss temperatures (S + 1)/S times as large as these classical ones.", "The remaining notes are on the crystal's structure and ground state.", "A partly filled 5f shell has several states in r²SCAN, and a calculation can end in one that is up to 0.1 eV per atom above the lowest, with another gap and another ranking of the magnetic orders.", "The ground state's moments on neptunium are the spins alone, without the orbital moments that spin–orbit coupling brings. The real moments on neptunium, and their order, may be quite different, or they may vanish.", "With moments on an open 5f shell, the gap in r²SCAN+rVV10 was typically one to two thirds of HSE06's in our tests, both without spin–orbit coupling, which may narrow them.", "r²SCAN+rVV10 can choose the wrong magnetic order, or give one to a crystal that really has none."], "caution": "Some of these results are doubtful; see the notes after them.", "values": {"neel_temperature_K": null}, "structure": {"cell": {"a": 4.379, "b": 15.4, "c": 11.335}, "sites": [["K", "4c", 0, 0.2431, 0.25], ["Au", "4c", 0, 0.5362, 0.25], ["Np", "4a", 0, 0, 0], ["Te", "4c", 0, 0.9242, 0.25], ["Te", "8f", 0, 0.3642, 0.5504]], "relaxed_in": "r²SCAN+rVV10", "starting_structure": "a calculated one from the Open Quantum Materials Database"}, "ground_state": {"method": "r²SCAN+rVV10", "program": "dft", "energy_above_hull_meV_per_atom": 0, "magnetic_order": "antiferromagnetic"}, "notes_on_the_results": {"notes": ["Because of the f moments of Np, none of the figures below is given as a value.", "In this calculation it is an insulator. Its spins are Np 3.10 μB, with what they induce around them. Spin–orbit coupling is left out, and the functional describes the f moments of Np badly, so what follows may be far from the truth.", "The chief couplings in meV, each with the first atom's number of such neighbours and how their spins lie: Np–Np −2.19 (2 at 4.38 Å, opposed), −0.09 (2 at 5.67 Å, half opposed), +0.24 (2 at 7.16 Å, parallel), +0.13 (2 at 7.16 Å, opposed), −0.17 (4 at 8.01 Å, half opposed), −2.55 (2 at 8.76 Å, parallel), −0.39 (4 at 10.12 Å, half opposed). They are chosen by strength, number and nearness, and the strongest left out is Np–Np −0.39 (2 at 11.33 Å, opposed).", "All of one atom's couplings add up to: Np +0.46 meV. In such a sum each counts as positive where it favours this order. The model fades them out between 7 and 14 Å, and each sum is of the faded ones, though the chief couplings are given whole. Couplings that aren't listed change these sums markedly. Pairs that the crystal's symmetry relates have different couplings in this order, which no Heisenberg model on a rigid lattice would give. The couplings are therefore averaged, and then add up to: Np +0.26 meV. In the model, parallel spins lie 5.4 meV per spin above this order, with the structure held.", "Cooled in UppASD, the model ends in a spiral or canted state, 2.7 meV per spin below this order. That gain is 95.4% of the cooled state's energy. In that state the Np–Np pairs at 4.38 Å that are opposed in this order have a mean cosine of −0.31, and the Np–Np pairs at 8.76 Å that are parallel in this order have a mean cosine of −0.81. That is for the averaged couplings. With those that were calculated, a small turn lowers this order's energy markedly, so a canted state or another order may lie lower.", "In a classical Monte Carlo (UppASD) the cooled state orders at 8.8 K, against 22 K in mean field. That state isn't the collinear order that was calculated. Couplings from small turns may not hold so far from the calculated order, so they suggest only that turning some spins would lower it. In two directions or three the order has next to no stiffness against a slow twist, since its couplings are weak there, or cancel. The Monte Carlo's figure then rests on what little holds the order together, and on the shape of the sample that was simulated, so it isn't given as a value. Whether and where the real crystal orders would also depend on quantum fluctuations and on the anisotropy, which is left out. The Curie–Weiss temperature is −41 K for these classical spins.", "In our tests this response put near neighbours' couplings up to about 4 meV too far in favour of the order that it started from. With couplings as weak as these, that can decide whether the order is stable, and raise its temperature and its magnons' energies and speeds.", "The remaining notes are on the crystal's structure and ground state.", "The ground state's band edges weren't searched for again with spin–orbit coupling, so its gap with that may be too wide."]}, "run_times": {"this_property": ["r²SCAN single point (24 atoms, 20 k-points, spin-polarised, light settings): 6.8 min on 16 vCPUs (Intel Xeon).", "r²SCAN single point with exchange couplings (24 atoms, 40 k-points, spin-polarised): 21 min on 32 vCPUs (Intel Xeon).", "UppASD, classical Heisenberg Monte Carlo temperature scan with the model's ground state (4 spins and 116 couplings per cell, supercells of some thousands of spins): 53 s on 16 vCPUs (AMD EPYC).", "Together these used 13 vCPU-hours."]}}